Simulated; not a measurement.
{"molecule": "Ti(MeCp)Cl3", "what": "How trichloro(methylcyclopentadienyl)titanium ionises, takes up an electron and breaks into ions, in the gas", "formula": "C6H7Cl3Ti", "ligands": {"MeCp": "methylcyclopentadienyl"}, "about": "Each species is calculated as one molecule in vacuum, in its lowest form found. Molecules are chosen to fill series, and some have never been made.", "series": ["The ions of TiCl3X, in the gas", "The ions of Ti(MeCp)X3, in the gas", "Ions by the loss of X from TiCl3X, in the gas", "Ions by the loss of MeCp from Ti(MeCp)X3, in the gas", "Ions by the loss of Cl from TiCl3X, in the gas", "Ions by the loss of X from Ti(MeCp)X3, in the gas"], "method": {"program": "PySCF 2.15.1, with density fitting. Our own code converges most of its orbitals, by direct minimisation, moves the atoms, and does some of its sums in a faster order.", "structures": "Relaxed in ωB97X-D3(BJ) and def2-TZVP (def2-SVP on C and H past 12 atoms), with core potentials beyond Kr, and with diffuse s and p functions for an anion. Differences of its forces gave the harmonic vibrations. Hirshfeld's charges and spins rest on spherical, spin-restricted Hartree–Fock atoms in their ground configurations, with fractional fillings.", "search": "A neutral's shapes, conformers and spins were searched with the learned potential OrbMol-v2, and then with DFT. Each ion was relaxed in its likely spins, first in def2-SVP, from the neutral's structure, from forms that the potential proposed and, with up to 8 atoms, from stretched and bent ones. It's the lowest form that any start reached, even if its bonds changed. Other isomers weren't searched for, and may lie lower.", "energies": "Differences of single points on those structures, with all electrons and scalar relativity (X2C), in x2c-TZVPPall with diffuse s, p and d functions (on H, x2c-TZVPall with a diffuse s). Each electronic state is the lowest found in ωB97X-D3(BJ), and the other methods start from it. Open shells are unrestricted, and so is a singlet where that was found to lower it. The main method is ωB97M-V, whose VV10 term is added after convergence, and B2GP-PLYP is a double hybrid. Each species has the spin that is lowest in ωB97M-V, unless all three other functionals put another lower. PBE0, and r²SCAN more so, tend to spread a hole or an extra electron too widely, which makes such ions too stable. An anion counts only if it holds its electron, in ωB97M-V and at its own structure, since the energy of one that doesn't depends on the basis.", "shared_terms": "Every method's value includes the same spin–orbit shift, from two-component X2C with Boettger's screening, in a split-valence basis, with 30% exact and 70% non-collinear Slater exchange, whose spin part is scaled where a transition metal's spin would otherwise change. In tests that scaling itself lowered a state by up to 0.14 eV (2% of an ionisation energy), and which states had it isn't recorded. The shift can also miss much of a degenerate level's lowering, which matters most in small radicals of heavy metals. Adiabatic values and thresholds are for 0 K, with the same unscaled zero-point energies. Vertical ones have none. An affinity is positive where the anion lies below the neutral.", "neutrals_whose_search_was_refined_in_PBE0-D3(BJ)_in_dft": ["Ti(MeCp)Cl3", "TiCl3", "MeCp", "Ti(MeCp)Cl2"]}, "checks_against_measurements": ["On 24 measured vertical ionisation energies of transition metals' compounds (d⁰ and d¹⁰ halides and oxides, metallocenes and two carbonyls), ωB97M-V is off by a mean of 0.22 eV (2.3%), which passes the limit of 5% that was set beforehand, as do its trends. It had no case like this one, so this counts as unchecked.", "On 23 measured adiabatic ionisation energies of transition metals' compounds (small oxides, carbonyls, Cp compounds and three monofluorides), ωB97M-V is off by a mean of 0.22 eV (2.9%), which passes the limit of 5% that was set beforehand, as do its trends. It had no case like this one, so this counts as unchecked.", "On 36 measured adiabatic electron affinities of transition metals' compounds (mostly oxides and carbonyls, with only two halides), ωB97M-V is off by a mean of 0.20 eV (9.8%), which passes the limit of 12% that was set beforehand, as do its trends. It had no case like this one, so this counts as unchecked.", "On 14 measured vertical detachment energies (two thirds of them of metal halides' closed-shell anions), ωB97M-V is off by a mean of 0.13 eV (2.7%), but that is too few to judge. It gave no value for 1 more. Its mean signed error is -2.0%, and its largest is 0.22 eV. Its differences between related molecules are 17% off, and 5 of the 5 that are clearly not zero have the right sign. The other methods' mean errors are PBE0-D3(BJ) 11.1% on 14, r²SCAN-D4 15.0% on 14, B2GP-PLYP-D3(BJ) 5.4% on 14, CCSD(T) 1.2% on 14.", "On 16 measured thresholds of dissociative ionisation (of halomethanes, three hydrides and three carbonyls), ωB97M-V is off by a mean of 0.25 eV (2.1%), which passes the limit of 3% that was set beforehand, as do its trends. It had no case like this one, so this counts as unchecked.", "Vertical affinities and the other thresholds have no check of their own."], "check_of_the_search": "120 of these molecules, of up to 25 atoms, were drawn at random and calculated again from other starts, with twice the search. Of 63 main-group ones, 59 kept their ionisation energies and adiabatic affinity within 0.05 eV (about 0.5% of an ionisation energy), and in 1 a value changed by over 0.2 eV or only one search found the ion. Of 57 with a transition metal, 54 kept their ionisation energies and adiabatic affinity within 0.05 eV (about 0.5% of an ionisation energy), and in none a value changed by over 0.2 eV or only one search found the ion.", "check_in_a_second_code": "Psi4 1.11 repeated ωB97M-V's single points for 56 small molecules drawn at random, from its own first guess and with no search for the electronic state. Of 99 adiabatic ionisation energies and affinities, 88 agree within 0.02 eV (about 0.2% of an ionisation energy, or 1% of an affinity), and 9 differ by over 0.1 eV. In 8 of those Psi4's total energies are the higher, as they would be if it stopped in a higher state. The median difference is 0.3 meV. ", "doubts": ["For 53 smaller compounds of Ti(IV), ωB97M-V's adiabatic affinities were a median 0.24 eV (14%) above CCSD(T)'s, its covalent bond energies 0.31 eV (8%) below, and its thresholds of attachment 0.37 eV (15%) below. The double hybrid's medians were within about 0.1 eV.", "Some of these results are doubtful; see the notes after them."], "ionisation": {"vertical_ionisation_energy": {"eV": {"ωB97M-V": 9.45, "PBE0-D3(BJ)": 9.24, "r²SCAN-D4": 9.05, "B2GP-PLYP-D3(BJ)": 9.41}, "agreement": "They agree on its sign, and span 0.40 eV (4% of ωB97M-V's).", "of_which_eV": {"spin–orbit": 0.0}}, "adiabatic_ionisation_energy": {"eV": {"ωB97M-V": 8.99, "PBE0-D3(BJ)": 8.85, "r²SCAN-D4": 8.69, "B2GP-PLYP-D3(BJ)": 8.99}, "agreement": "They agree on its sign, and span 0.30 eV (3% of ωB97M-V's).", "of_which_eV": {"zero-point": -0.07, "spin–orbit": 0.0}}, "the_ion's_relaxation_from_the_neutral's_structure_in_ωB97M-V_eV": -0.4, "the_orbital_that_is_emptied_in_ωB97M-V": {"percent_on": {"C 2p": 64, "Cl 3p": 21, "Ti 3d": 10}, "rms_radius_Å": 2.2, "without_that_electron_it_is_a": "doublet"}}, "attachment": {"vertical_electron_affinity": {"eV": {"ωB97M-V": 1.81, "PBE0-D3(BJ)": 1.61, "r²SCAN-D4": 1.33, "B2GP-PLYP-D3(BJ)": 1.32}, "agreement": "They agree on its sign, and span 0.49 eV (27% of ωB97M-V's).", "of_which_eV": {"spin–orbit": 0.0}}, "adiabatic_electron_affinity": {"eV": {"ωB97M-V": 2.35, "PBE0-D3(BJ)": 2.09, "r²SCAN-D4": 1.83, "B2GP-PLYP-D3(BJ)": 1.82}, "agreement": "They agree on its sign, and span 0.53 eV (23% of ωB97M-V's).", "of_which_eV": {"zero-point": 0.07, "spin–orbit": 0.0}}, "anion's_vertical_detachment_energy": {"eV": {"ωB97M-V": 2.66, "PBE0-D3(BJ)": 2.4, "r²SCAN-D4": 2.07, "B2GP-PLYP-D3(BJ)": 2.1}, "agreement": "They agree on its sign, and span 0.59 eV (22% of ωB97M-V's).", "of_which_eV": {"spin–orbit": 0.0}}, "the_ion's_relaxation_from_the_neutral's_structure_in_ωB97M-V_eV": -0.48, "the_extra_electron's_orbital_in_the_relaxed_anion_in_ωB97M-V": {"percent_on": {"Ti 3d": 74, "Cl 3p": 15, "C 2p": 4, "beyond the free atoms' filled and partly filled shells": 7}, "rms_radius_Å": 1.4, "without_that_electron_it_is_a": "singlet"}}, "breaking": {"a_threshold_is": "The least energy that an electron has to bring, for two parts at rest in their lowest forms. An ion can appear later than that, since no barrier or rate of breaking is calculated, and attachment happens only at the molecule's resonances, which aren't calculated either. A negative threshold means that the step gives out energy. To break a bond into neutrals or an ion pair, an electron usually has to excite the molecule first, which can take several eV more than the energy given. Only the breaks that are listed were calculated, and another, such as one within a ligand or the loss of H2 or HX, may need less.", "breaks": [{"parts": [{"species": "TiCl3", "name": "titanium trichloride", "spins": {"TiCl3": "doublet", "TiCl3⁺": "singlet", "TiCl3⁻": "triplet"}, "in_ωB97M-V_eV": {"adiabatic ionisation energy": 9.18, "adiabatic electron affinity": 2.18}}, {"species": "MeCp", "name": "methylcyclopentadienyl radical", "spins": {"MeCp": "doublet", "MeCp⁺": "triplet", "MeCp⁻": "singlet"}, "in_ωB97M-V_eV": {"adiabatic ionisation energy": 8.0, "adiabatic electron affinity": 1.6}}], "thresholds": [{"bond dissociation energy at 0 K": "Ti(MeCp)Cl3 → TiCl3 + MeCp", "eV": {"ωB97M-V": 2.98, "PBE0-D3(BJ)": 3.1, "r²SCAN-D4": 3.2, "B2GP-PLYP-D3(BJ)": 3.57}, "agreement": "They agree on its sign, and span 0.59 eV (20% of ωB97M-V's).", "of_which_eV": {"zero-point": -0.19, "spin–orbit": 0.0}}, {"dissociative ionisation": "e⁻ + Ti(MeCp)Cl3 → TiCl3⁺ + MeCp + 2 e⁻", "eV": {"ωB97M-V": 12.16, "PBE0-D3(BJ)": 12.08, "r²SCAN-D4": 11.87, "B2GP-PLYP-D3(BJ)": 12.33}, "agreement": "They agree on its sign, and span 0.46 eV (4% of ωB97M-V's).", "of_which_eV": {"zero-point": -0.17, "spin–orbit": 0.0}, "dissociation_energy_of_Ti(MeCp)Cl3⁺_into_these_in_ωB97M-V_eV": 3.17}, {"dissociative ionisation": "e⁻ + Ti(MeCp)Cl3 → TiCl3 + MeCp⁺ + 2 e⁻", "eV": {"ωB97M-V": 10.98, "PBE0-D3(BJ)": 11.01, "r²SCAN-D4": 11.05, "B2GP-PLYP-D3(BJ)": 11.45}, "agreement": "They agree on its sign, and span 0.47 eV (4% of ωB97M-V's).", "of_which_eV": {"zero-point": -0.16, "spin–orbit": 0.0}, "dissociation_energy_of_Ti(MeCp)Cl3⁺_into_these_in_ωB97M-V_eV": 2.0}, {"dissociative attachment": "e⁻ + Ti(MeCp)Cl3 → TiCl3⁻ + MeCp", "eV": {"ωB97M-V": 0.8, "PBE0-D3(BJ)": 1.07, "r²SCAN-D4": 1.37, "B2GP-PLYP-D3(BJ)": 1.57}, "agreement": "They agree on its sign, and span 0.77 eV (96% of ωB97M-V's).", "of_which_eV": {"zero-point": -0.21, "spin–orbit": 0.0}, "dissociation_energy_of_Ti(MeCp)Cl3⁻_into_these_in_ωB97M-V_eV": 3.16}, {"dissociative attachment": "e⁻ + Ti(MeCp)Cl3 → TiCl3 + MeCp⁻", "eV": {"ωB97M-V": 1.38, "PBE0-D3(BJ)": 1.56, "r²SCAN-D4": 1.7, "B2GP-PLYP-D3(BJ)": 1.92}, "agreement": "They agree on its sign, and span 0.54 eV (39% of ωB97M-V's).", "of_which_eV": {"zero-point": -0.21, "spin–orbit": 0.0}, "dissociation_energy_of_Ti(MeCp)Cl3⁻_into_these_in_ωB97M-V_eV": 3.73}, {"ion pair": "e⁻ + Ti(MeCp)Cl3 → TiCl3⁻ + MeCp⁺ + e⁻", "eV": {"ωB97M-V": 8.8, "PBE0-D3(BJ)": 8.97, "r²SCAN-D4": 9.21, "B2GP-PLYP-D3(BJ)": 9.45}, "agreement": "They agree on its sign, and span 0.65 eV (7% of ωB97M-V's).", "of_which_eV": {"zero-point": -0.18, "spin–orbit": 0.0}}]}, {"parts": [{"species": "Ti(MeCp)Cl2", "name": "dichloro(methylcyclopentadienyl)titanium", "spins": {"Ti(MeCp)Cl2": "doublet", "Ti(MeCp)Cl2⁺": "singlet", "Ti(MeCp)Cl2⁻": "triplet"}, "in_ωB97M-V_eV": {"adiabatic ionisation energy": 7.75, "adiabatic electron affinity": 1.51}}, {"species": "Cl", "name": "chlorine atom", "spins": {"Cl": "doublet", "Cl⁺": "triplet", "Cl⁻": "singlet"}, "in_ωB97M-V_eV": {"adiabatic ionisation energy": 12.99, "adiabatic electron affinity": 3.59}}], "thresholds": [{"bond dissociation energy at 0 K": "Ti(MeCp)Cl3 → Ti(MeCp)Cl2 + Cl", "eV": {"ωB97M-V": 3.43, "PBE0-D3(BJ)": 3.59, "r²SCAN-D4": 3.89, "B2GP-PLYP-D3(BJ)": 3.89}, "agreement": "They agree on its sign, and span 0.46 eV (13% of ωB97M-V's).", "of_which_eV": {"zero-point": -0.07, "spin–orbit": -0.04}}, {"dissociative ionisation": "e⁻ + Ti(MeCp)Cl3 → Ti(MeCp)Cl2⁺ + Cl + 2 e⁻", "eV": {"ωB97M-V": 11.18, "PBE0-D3(BJ)": 11.15, "r²SCAN-D4": 11.26, "B2GP-PLYP-D3(BJ)": 11.22}, "agreement": "They agree on its sign, and span 0.11 eV (1% of ωB97M-V's).", "of_which_eV": {"zero-point": -0.06, "spin–orbit": -0.04}, "dissociation_energy_of_Ti(MeCp)Cl3⁺_into_these_in_ωB97M-V_eV": 2.19}, {"dissociative ionisation": "e⁻ + Ti(MeCp)Cl3 → Ti(MeCp)Cl2 + Cl⁺ + 2 e⁻", "eV": {"ωB97M-V": 16.42, "PBE0-D3(BJ)": 16.56, "r²SCAN-D4": 16.92, "B2GP-PLYP-D3(BJ)": 16.78}, "agreement": "They agree on its sign, and span 0.50 eV (3% of ωB97M-V's).", "of_which_eV": {"zero-point": -0.07, "spin–orbit": -0.01}, "dissociation_energy_of_Ti(MeCp)Cl3⁺_into_these_in_ωB97M-V_eV": 7.43}, {"dissociative attachment": "e⁻ + Ti(MeCp)Cl3 → Ti(MeCp)Cl2⁻ + Cl", "eV": {"ωB97M-V": 1.92, "PBE0-D3(BJ)": 2.2, "r²SCAN-D4": 2.58, "B2GP-PLYP-D3(BJ)": 2.62}, "agreement": "They agree on its sign, and span 0.70 eV (36% of ωB97M-V's).", "of_which_eV": {"zero-point": -0.13, "spin–orbit": -0.04}, "dissociation_energy_of_Ti(MeCp)Cl3⁻_into_these_in_ωB97M-V_eV": 4.28}, {"dissociative attachment": "e⁻ + Ti(MeCp)Cl3 → Ti(MeCp)Cl2 + Cl⁻", "eV": {"ωB97M-V": -0.15, "PBE0-D3(BJ)": 0.07, "r²SCAN-D4": 0.32, "B2GP-PLYP-D3(BJ)": 0.38}, "agreement": "They disagree on its sign, and span 0.53 eV (353% of ωB97M-V's).", "of_which_eV": {"zero-point": -0.07, "spin–orbit": 0.0}, "dissociation_energy_of_Ti(MeCp)Cl3⁻_into_these_in_ωB97M-V_eV": 2.2}, {"ion pair": "e⁻ + Ti(MeCp)Cl3 → Ti(MeCp)Cl2⁺ + Cl⁻ + e⁻", "eV": {"ωB97M-V": 7.59, "PBE0-D3(BJ)": 7.63, "r²SCAN-D4": 7.69, "B2GP-PLYP-D3(BJ)": 7.71}, "agreement": "They agree on its sign, and span 0.12 eV (2% of ωB97M-V's).", "of_which_eV": {"zero-point": -0.06, "spin–orbit": 0.0}}]}], "notes": ["In ωB97M-V the lowest dissociative ionisation here is e⁻ + Ti(MeCp)Cl3 → TiCl3 + MeCp⁺ + 2 e⁻, at 10.98 eV. Another is lower in B2GP-PLYP-D3(BJ).", "In ωB97M-V the lowest dissociative attachment here is e⁻ + Ti(MeCp)Cl3 → Ti(MeCp)Cl2 + Cl⁻, at -0.15 eV. It's the lowest in the other methods too."]}, "structures": [{"species": "Ti(MeCp)Cl3", "spin": "singlet", "in_ωB97X-D3(BJ)": {"parts": [{"part": "Ti", "count": 1, "Hirshfeld_charge_e": 0.35}, {"part": "MeCp", "count": 1, "distances_Å": {"Ti–C": [2.317, 2.319, 2.324, 2.327, 2.327]}, "Hirshfeld_charge_e": 0.19}, {"part": "Cl", "count": 3, "distances_Å": {"Ti–Cl": 2.21}, "Hirshfeld_charge_e": -0.18}], "angles_degrees": {"Cl–Ti–Cl": [103, 104], "Cl–Ti–MeCp": [115]}, "zero_point_energy_eV": 3.225, "atoms_Å": "Ti 0.000 0.000 0.000; C -0.176 2.316 -0.132; C 0.695 1.884 -1.170; C 0.443 1.984 -2.645; C 1.840 1.316 -0.544; C 1.662 1.371 0.857; C 0.410 1.991 1.113; H -1.159 2.761 -0.280; H 0.831 2.939 -3.035; H 0.941 1.164 -3.182; H -0.634 1.936 -2.861; H 2.678 0.855 -1.064; H 2.334 0.957 1.608; H -0.043 2.134 2.093; Cl -0.063 -1.039 1.950; Cl -2.111 0.032 -0.669; Cl 0.927 -1.473 -1.369"}}, {"species": "Ti(MeCp)Cl3⁺", "spin": "doublet", "⟨S²⟩_in_ωB97M-V": 0.76, "starts_relaxed": {"by the learned potential": 24, "by DFT": 2}, "in_ωB97X-D3(BJ)": {"parts": [{"part": "Ti", "count": 1, "Hirshfeld_charge_e": 0.4, "Hirshfeld_spin": 0.07}, {"part": "MeCp", "count": 1, "distances_Å": {"Ti–C": [2.419, 2.42, 2.44, 2.464, 2.465]}, "Hirshfeld_charge_e": 0.75, "Hirshfeld_spin": 0.79}, {"part": "Cl", "count": 1, "distances_Å": {"Ti–Cl": 2.147}, "Hirshfeld_charge_e": -0.02, "Hirshfeld_spin": 0.11}, {"part": "Cl", "count": 2, "distances_Å": {"Ti–Cl": 2.154}, "Hirshfeld_charge_e": -0.06, "Hirshfeld_spin": 0.01}], "angles_degrees": {"Cl–Ti–Cl": [104, 108], "Cl–Ti–MeCp": [108, 114]}, "zero_point_energy_eV": 3.155, "atoms_Å": "Ti 0.000 0.000 0.000; C -0.158 2.411 -0.121; C 0.749 2.001 -1.178; C 0.546 2.187 -2.630; C 1.905 1.391 -0.541; C 1.756 1.518 0.830; C 0.456 2.160 1.095; H -1.128 2.884 -0.277; H 0.971 3.169 -2.916; H 1.074 1.419 -3.214; H -0.522 2.205 -2.889; H 2.757 0.964 -1.069; H 2.466 1.205 1.597; H 0.062 2.389 2.087; Cl 0.049 -0.790 1.996; Cl -2.054 0.047 -0.648; Cl 0.940 -1.429 -1.308"}}, {"species": "Ti(MeCp)Cl3⁻", "spin": "doublet", "⟨S²⟩_in_ωB97M-V": 0.75, "starts_relaxed": {"by the learned potential": 24, "by DFT": 3}, "in_ωB97X-D3(BJ)": {"parts": [{"part": "Ti", "count": 1, "Hirshfeld_charge_e": 0.26, "Hirshfeld_spin": 0.86}, {"part": "MeCp", "count": 1, "distances_Å": {"Ti–C": [2.324, 2.341, 2.348, 2.399, 2.405]}, "Hirshfeld_charge_e": -0.23, "Hirshfeld_spin": 0.04}, {"part": "Cl", "count": 1, "distances_Å": {"Ti–Cl": 2.324}, "Hirshfeld_charge_e": -0.33, "Hirshfeld_spin": 0.02}, {"part": "Cl", "count": 1, "distances_Å": {"Ti–Cl": 2.36}, "Hirshfeld_charge_e": -0.35, "Hirshfeld_spin": 0.04}, {"part": "Cl", "count": 1, "distances_Å": {"Ti–Cl": 2.342}, "Hirshfeld_charge_e": -0.35, "Hirshfeld_spin": 0.04}], "angles_degrees": {"Cl–Ti–Cl": [97, 105], "Cl–Ti–MeCp": [112, 116, 120]}, "zero_point_energy_eV": 3.158, "atoms_Å": "Ti 0.000 0.000 0.000; C -0.211 2.387 -0.105; C 0.650 1.936 -1.145; C 0.378 2.009 -2.621; C 1.800 1.374 -0.522; C 1.626 1.446 0.882; C 0.380 2.084 1.138; H -1.208 2.801 -0.254; H 0.690 2.982 -3.039; H 0.918 1.212 -3.152; H -0.696 1.871 -2.818; H 2.625 0.890 -1.044; H 2.292 1.026 1.635; H -0.075 2.224 2.118; Cl -0.166 -1.090 2.045; Cl -2.201 0.069 -0.848; Cl 0.814 -1.622 -1.480"}}], "notes_on_the_results": {"doubts": ["The methods disagree on the spin of MeCp⁺: the singlet is lower in ωB97M-V, by up to 0.04 eV. The relaxed MeCp⁺ is taken as the triplet in every method."]}, "run_times": ["ωB97X-D3(BJ) relaxations of a neutral species, with its vibrations, and its single points in four functionals and with spin–orbit coupling, and its ions at that structure, its Hartree–Fock orbitals and its dipole in small fields, in PySCF, 2 runs (16 to 17 atoms): 1,555 to 1,652 s each on 8 vCPUs (AMD EPYC).", "search over the ions' shapes, conformers and spins, with the learned potential OrbMol-v2, 4 runs (4 to 17 atoms): 21 to 146 s each on 4 vCPUs (AMD EPYC).", "ωB97X-D3(BJ) relaxations of a cation, with its vibrations, and its single points in four functionals and with spin–orbit coupling, in PySCF, 2 runs (16 to 17 atoms): 791 to 2,090 s each on 8 vCPUs (AMD EPYC).", "ωB97X-D3(BJ) relaxations of an anion, with its vibrations, and its single points in four functionals and with spin–orbit coupling, in PySCF, 2 runs (16 to 17 atoms): 2,139 to 3,264 s each on 8 vCPUs (AMD EPYC).", "ωB97X-D3(BJ) relaxations of a neutral species, with its vibrations, and its single points in four functionals and with spin–orbit coupling, and its ions at that structure, its Hartree–Fock orbitals and its dipole in small fields, in PySCF, 3 runs (1 to 13 atoms): 20 to 705 s each on 4 vCPUs (AMD EPYC).", "ωB97X-D3(BJ) relaxations of a cation, with its vibrations, and its single points in four functionals and with spin–orbit coupling, in PySCF, 3 runs (1 to 13 atoms): 14 to 594 s each on 4 vCPUs (AMD EPYC).", "ωB97X-D3(BJ) relaxations of an anion, with its vibrations, and its single points in four functionals and with spin–orbit coupling, in PySCF, 3 runs (1 to 13 atoms): 13 to 838 s each on 4 vCPUs (AMD EPYC)."]}